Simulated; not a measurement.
{"formula": "Fe2AlB2", "space_group": "Cmmm", "property": "surface energy and work function", "of": {"face": "(1 1 1)", "termination": "B, with Fe at 0.12 Å beneath it as cut"}, "method": {"name": "r²SCAN on a slab", "program": "dft", "known_error": "In our r²SCAN tests on four faces of Fe and Ni, work functions were 0.25 to 1.0 eV too low, and Fe's mean surface energy matched measurement; other magnets' are untested."}, "notes": ["The slab was started in the crystal's magnetic order, and no other was tried at the face.", "The surface stress is rough: in our test on one face of a metal, it went from 0.8 to 1.9 N/m with the mesh and the thickness.", "The moments are sizes, for each element's outermost atoms, however deep those lie. Each is within a sphere whose radius is about 0.4 of its atom's shortest bond, so a change in that bond at the face changes the value by that alone.", "The cut breaks 26.5 Fe–B (2.13 to 2.15 Å), 22.1 Fe–Fe (2.67 to 2.89 Å), 17.7 Fe–Al (2.59 Å), 8.8 Al–Al (2.86 to 2.89 Å) and 4.4 B–B (1.74 Å) bonds per nm², for the two new faces together.", "The slab is bare and stoichiometric. A learned potential (PET-OMat) chose its cut and starting positions, from which r²SCAN relaxed it. A reconstruction may have been missed, and no other thickness was tried.", "The remaining notes are on the crystal's structure and ground state.", "r²SCAN can give a metal moments that are too large, or that the real one lacks, and can choose the wrong order."], "structure": {"cell": {"a": 2.89, "b": 10.94, "c": 2.864}, "sites": [["Fe", "4i", 0, 0.1472, 0], ["Al", "2c", 0.5, 0, 0.5], ["B", "4j", 0, 0.2943, 0.5]], "relaxed_in": "r²SCAN", "starting_structure": "a measured one from the Crystallography Open Database", "slab": {"atoms": 30, "thickness_A": 12.0, "surface_cell": {"a": 4.07, "b": 5.66, "gamma": 100.5}}}, "values": {"surface_energy_J_per_m2": 2.32, "work_function_eV": 4.87, "tensile_surface_stress_averaged_over_directions_N_per_m": 4.2, "outer_atoms_move_out_from_slab_middle_A": {"B": -0.06}, "moment_within_spheres_of_topmost_atoms_μB": {"Fe": 1.35}, "their_moment_within_spheres_in_the_crystal_μB": {"Fe": 1.56}}, "ground_state": {"method": "r²SCAN", "program": "dft", "energy_above_hull_meV_per_atom": 0, "magnetic_order": "ferromagnetic"}, "run_times": {"this_property": ["The learned potential PET-OMat, first guess at the structure, which DFT may not use (5 atoms): 12 s on 4 vCPUs (Intel Xeon).", "The learned potential PET-OMat, screening and relaxations of candidate slabs, 3 runs (at most 96 atoms): from 39 s (1 face) to 2.8 min (13 faces) on 16 vCPUs (AMD EPYC), summing to 4.5 min.", "r²SCAN relaxation in a fixed cell, 6 runs (spin-polarised, cell with vacuum): from 46 s (10 atoms, 169 k-points, 5 steps) to 8.8 min (30 atoms, 63 k-points, 6 steps) on 16 vCPUs (AMD EPYC), summing to 25 min.", "r²SCAN single point, 11 runs (spin-polarised): from 16 s (5 atoms, 4,370 k-points) to 3.9 min (20 atoms, 190 k-points, cell with vacuum) on 16 vCPUs, summing to 12 min.", "Together these used 11 vCPU-hours.", "These runs were for 6 cuts of its faces together."]}}